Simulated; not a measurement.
{"series": "Capture at the (-2/-3) level of Cd_Ga in wurtzite GaN, alone and with a neighbouring defect", "what_changes": "the neighbour", "about": "These values are gathered from the members' own records, and the series may have further members that aren't given here. A pair of members is compared in the methods that have both. The methods disagree on it if two put it in opposite orders, each by more than any stated margin, and it's otherwise too close to tell if one is within that margin. Signs are counted likewise. A percentage is null where the mean size is within the margin. Agreement between methods doesn't show that they're right.", "quantities": [{"quantity": "the level above the valence band, in eV", "methods_and_checks": ["DFT, in supercells of 120 to 224 sites, with the screened hybrid HSE06, r²SCAN with 1/ε∞ of exact exchange (DD-r²SCAN), the middle-range hybrid HISS and plain r²SCAN. Each has its own band edges and its own curves, along the line between the two charges' minima. A small v is a vacancy. HSE06's levels passed their lab check, missing 55 measured ones, mostly in Si, Ge and GaN, by 0.13 eV on average (10% of the gap), while HISS's and r²SCAN's failed it. HSE06's differences within a host missed by 0.14 eV, nearly their own mean size, its only three in oxides were about 0.4 eV too shallow, and no gate oxide or silicon nitride was checked."], "members": [{"member": "Cd_Ga–v_Ga", "note": "Its own record has further notes.", "DD-r²SCAN": 2.41, "HISS": 2.56, "r²SCAN": 1.66}, {"member": "Cd_Ga–Li_Ga", "note": "Its own record has further notes.", "HSE06": 1.98, "DD-r²SCAN": 2.27, "HISS": 2.42, "r²SCAN": 1.52}]}, {"quantity": "the mean of the two charges' relaxation energies, in eV", "methods_and_checks": ["DFT, in supercells of 120 to 224 sites, with the screened hybrid HSE06, r²SCAN with 1/ε∞ of exact exchange (DD-r²SCAN), the middle-range hybrid HISS and plain r²SCAN. Each has its own band edges and its own curves, along the line between the two charges' minima. A small v is a vacancy. These missed their lab check: 20 in HSE06, mostly in GaN, were too large by 0.17 eV on average (53% of their mean), as an offset and not a factor, though changes within a host were good to 28%."], "members": [{"member": "Cd_Ga–v_Ga", "note": "Its own record has further notes.", "HSE06": 0.58, "DD-r²SCAN": 0.63, "HISS": 0.71, "r²SCAN": 0.4}, {"member": "Cd_Ga–Li_Ga", "note": "Its own record has further notes.", "HSE06": 0.59, "DD-r²SCAN": 0.63, "HISS": 0.74, "r²SCAN": 0.44}], "agreement": {"margin": 0.03, "all methods": {"on_each_member's_sign": {"agree": 2, "disagree": 0}, "on_each_pair's_order": {"agree": 0, "disagree": 0, "too_close_to_tell": 1}}, "DD-r²SCAN against HSE06": {"on_each_member's_sign": {"agree": 2, "disagree": 0}, "on_each_pair's_order": {"agree": 0, "disagree": 0, "too_close_to_tell": 1}, "mean_difference": 0.045, "mean_absolute_difference_as_percent_of_the_mean_size": 7.7, "mean_absolute_difference_in_changes_between_members_as_percent_of_their_mean_size": null}, "HISS against HSE06": {"on_each_member's_sign": {"agree": 2, "disagree": 0}, "on_each_pair's_order": {"agree": 0, "disagree": 0, "too_close_to_tell": 1}, "mean_absolute_difference_as_percent_of_the_mean_size": 23.9, "mean_absolute_difference_in_changes_between_members_as_percent_of_their_mean_size": null}, "r²SCAN against HSE06": {"on_each_member's_sign": {"agree": 2, "disagree": 0}, "on_each_pair's_order": {"agree": 0, "disagree": 0, "too_close_to_tell": 1}, "mean_difference": -0.165, "mean_absolute_difference_as_percent_of_the_mean_size": 28.2, "mean_absolute_difference_in_changes_between_members_as_percent_of_their_mean_size": null}}}, {"quantity": "the classical barrier to capturing an electron, in eV, where the level is in the gap and the curves give one under 2.5", "methods_and_checks": ["DFT, in supercells of 120 to 224 sites, with the screened hybrid HSE06, r²SCAN with 1/ε∞ of exact exchange (DD-r²SCAN), the middle-range hybrid HISS and plain r²SCAN. Each has its own band edges and its own curves, along the line between the two charges' minima. A small v is a vacancy. These missed their lab check: half of 16 in HSE06 were 0.12 to 2.3 eV where the measured activation energy is under 0.09, so a high one doesn't show that the real capture is slow."], "members": [{"member": "Cd_Ga–v_Ga", "note": "Its own record has further notes. HSE06's and r²SCAN's rest on an extended curve.", "HSE06": 0.08, "r²SCAN": 0.03}, {"member": "Cd_Ga–Li_Ga", "note": "Its own record has further notes.", "r²SCAN": 0.05}]}, {"quantity": "the classical barrier to capturing a hole, in eV, where the level is in the gap and the curves give one under 2.5", "methods_and_checks": ["DFT, in supercells of 120 to 224 sites, with the screened hybrid HSE06, r²SCAN with 1/ε∞ of exact exchange (DD-r²SCAN), the middle-range hybrid HISS and plain r²SCAN. Each has its own band edges and its own curves, along the line between the two charges' minima. A small v is a vacancy. These missed their lab check: half of 16 in HSE06 were 0.12 to 2.3 eV where the measured activation energy is under 0.09, so a high one doesn't show that the real capture is slow."], "members": [{"member": "Cd_Ga–v_Ga", "note": "Its own record has further notes. HSE06's is 1.1 to 2.1, by where the extension begins. DD-r²SCAN's, HISS's and r²SCAN's rest on an extended curve. In HSE06 the range of the hole's barrier includes an extension from a point at which two orbitals seem to mix, which tends to be too high."}, {"member": "Cd_Ga–Li_Ga", "note": "Its own record has further notes. HSE06's is 1.2 to 2.2, by where the extension begins. HISS's and r²SCAN's rest on an extended curve. In HSE06 the range of the hole's barrier includes an extension from a point at which two orbitals seem to mix, which tends to be too high."}]}]}